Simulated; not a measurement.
{"property": "hyperfine couplings of a paramagnetic defect, as ESR and ENDOR would see them", "host": "bixbyite In₂O₃", "formula": "In2O3", "defect": "Mn on a site of In", "symbol": "Mn_In", "charge": 1, "spin_S": "3/2", "lies_on": "site 1 of In's 2 kinds (6 O at a mean 2.18 Å in the crystal)", "method": "Every coupling is calculated by DFT, and not measured, in the plane-wave PAW program VASP 6.6.1 (a patched build), with the tensors as in Szász, Hornos, Marsman and Gali (Phys. Rev. B 88, 075202). Each is under its method's name: the screened hybrid HSE06; DD-PBE0, an unscreened hybrid with a share of 1/ε∞ = 0.232 of exact exchange (with ε∞ from r²SCAN in our DFT code); the meta-GGA r²SCAN; or the GGA PBEsol. With less exact exchange a trapped carrier tends to spread further. The cell has 160 sites, on r²SCAN's lattice from our DFT code, with the Γ point alone, a cutoff of 400 eV and the PAW files In_d, Mn_pv and O. The starting structure and the spin came from an earlier search over sites, shapes and spins, in r²SCAN and HSE06 in our DFT code. HSE06 relaxed it at that spin, aiming at forces under 0.05 eV/Å. Each method was then made self-consistent at that one structure and spin, from HSE06's orbitals. The contact term includes VASP's perturbative term for the core's polarisation at Mn and O, which VASP finds with a GGA's potential in every method. It leaves out the frozen core's polarisation at In. No zero-field splitting is given, since this method can't give one for spins on heavier atoms or on separate anions. The calculation is scalar-relativistic, with no spin–orbit coupling, and so has no g shift and no orbital term. It has no vibrations either. Nuclear spins, moments and abundances are from EasySpin's table, after Stone (IAEA INDC(NDS)-0658 and 0650).", "lab_check": "For transition-metal guests' own nuclei, the method missed its check against 28 measured couplings: HSE06's median error in a coupling's size was 39%, with 8 within 30%. DD-PBE0's was 39%, r²SCAN's 51% and PBEsol's 48%. Even the 16 d³ and d⁵ ions of V to Fe, which have little orbital moment, were all too small in size in HSE06, by 30 to 57%. The 5 d⁷ and d⁸ ions of Co, Ni and Cu, whose orbital term is left out, were all too large, by 15 to 216%. For nuclei other than transition-metal guests' own, the method passed its check against 73 measured couplings of 45 centres: HSE06's median error in a coupling's size was 7%, with 65 within 30%. DD-PBE0's was 7%, r²SCAN's 10% and PBEsol's 19%. HSE06's median error in 16 measured quadrupole couplings' sizes was 8%, and 58 of 71 centres had the point group of their source's model. Signs weren't checked, and many of the measured values were read from abstracts or from others' tables. Another 8 measured centres have no finished calculation.", "known_error": "In tests in HSE06 on a few centres, the largest coupling of the atom with the most spin changed by up to 7% in a cell twice as large (5 centres, in SiC, AlN, Si₃N₄ and HfO₂), by up to 3% with a higher cutoff and finer grids (9 centres), and by under 1% when relaxed further (10). In the first two of those tests, weaker couplings changed by up to 11% and 6%. All of those were at the Γ point. For five more centres in smaller cells of InGaZnO₄, In₂O₃ and ZnO, three of them at a mean-value point, the higher cutoff and finer grids changed none by over 4%. In narrower gaps the spin reaches further, and the errors are larger: for Se⁺ in Si, in PBEsol, 512 sites on a mesh changed the nearest Si's coupling by about 20%, and a weaker one by over a factor of two. Each PAW file was tested on a few small radicals or free ions, against all-electron X2C in PySCF in the same functional, with the coupling's operator by our own code. Each isotope below has VASP's error in a for the worst test with s-like spin, and for the worst with pure p or d spin, whose a comes from polarisation alone, where there was such a test. Those errors are percentages of the all-electron HSE06 value, and a positive one lies on the side away from zero. With p or d spin, much of r²SCAN's and PBEsol's difference from HSE06 in a is this error in the core's treatment, so b and the atoms' spins compare the functionals more fairly. The field gradients weren't tested in that way. Quadrupole couplings of B, Zn, Ga, Ge and In may be somewhat off. Searching 47 defects again, with three times the random moves, found a state that was over 0.1 eV lower at 5 of their 154 stable charges (3%), all in oxides.", "definitions": "Couplings are for H = S·A·I, with the state's whole spin S, and include the sign of the isotope's magnetic moment. The isotropic part a is the contact term. The axial part b is half of the dipolar principal value of largest size, so an axial tensor has a + 2b along its axis and a − b across it. At g = 2, 28.0 MHz splits a line by 1 mT. Vzz is the electric field gradient's principal value of largest size, and η is |Vxx − Vyy|/|Vzz|. In the methods other than HSE06, b and Vzz are from the principal values whose axes lie nearest to HSE06's. An atom's spin is the net spin, in electrons, of all the space that is nearer to it than to any other atom, so a vacancy's is shared among its neighbours. The parts by angular momentum are those within its PAW sphere, which misses much of a diffuse orbital and can take in some of a neighbour's. Places are in Å from the defect's middle. They and the axes are in the Cartesian frame of the primitive cell below. A small v is a vacancy.", "notes": ["Spin lies in the d shell of Mn. Except in high-spin d⁵ and octahedral d³, the missing orbital term can change its couplings by up to a factor of three, or even their sign."], "structure_in_HSE06": {"in_words": "One Mn lies on a 6-fold site of In, with 6 O at 1.96 Å.", "atoms_as_element_x_y_z_spin": ["Mn 0.00 0.00 0.00 3.14", "O 0.80 -1.27 -1.25 -0.03", "O 1.27 1.25 -0.80 -0.03", "O -1.27 -1.25 0.80 -0.03", "O -1.25 0.80 -1.27 -0.03", "O -0.80 1.27 1.25 -0.03", "O 1.25 -0.80 1.27 -0.03"]}, "spin_on_all_atoms_by_element": {"HSE06": {"In": 0.04, "Mn": 3.14, "O": -0.18}, "DD-PBE0": {"In": 0.04, "Mn": 3.11, "O": -0.16}, "r²SCAN": {"In": 0.05, "Mn": 2.98, "O": -0.03}, "PBEsol": {"In": 0.06, "Mn": 2.84, "O": 0.11}}, "isotopes": {"⁵⁵Mn": {"I": "5/2", "γ/2π_MHz/T": 10.529, "Q_barn": 0.33, "natural_abundance_percent": 100.0, "tests_on_radicals": {"with pure d spin": {"all_electron_a_in_HSE06_MHz": -291, "VASP's_error_percent": {"HSE06": -9, "r²SCAN": 13, "PBEsol": 0}}}}, "¹¹⁵In": {"I": "9/2", "γ/2π_MHz/T": 9.386, "Q_barn": 0.77, "natural_abundance_percent": 95.71, "tests_on_radicals": {"with s-like spin": {"all_electron_a_in_HSE06_MHz": 3007, "VASP's_error_percent": {"HSE06": -3, "r²SCAN": 0, "PBEsol": 1}}, "with pure p spin": {"all_electron_a_in_HSE06_MHz": -489, "VASP's_error_percent": {"HSE06": -3, "r²SCAN": 2, "PBEsol": -2}}, "VASP's_error_in_b_in_HSE06_percent": 0}}, "¹⁷O": {"I": "5/2", "γ/2π_MHz/T": -5.774, "Q_barn": -0.0256, "natural_abundance_percent": 0.038, "tests_on_radicals": {"with s-like spin": {"all_electron_a_in_HSE06_MHz": -275, "VASP's_error_percent": {"HSE06": 3, "r²SCAN": 15, "PBEsol": 6}}, "with pure p spin": {"all_electron_a_in_HSE06_MHz": -58.8, "VASP's_error_percent": {"HSE06": 5, "r²SCAN": 69, "PBEsol": 19}}, "VASP's_error_in_b_in_HSE06_percent": 2}}}, "about_the_shells": "No symmetry was imposed on the runs. The approximate point group has those of the crystal's operations that keep the nearby atoms within 0.07 Å (0.2 Å in a flexible network, if its bonds match), and the main spins and their couplings within 15%, in HSE06 or on a mesh if one was run. Spins and tensors are averaged over it, since the supercell and its k-point often have less symmetry than the defect. Where they split like nuclei by more than that, the group found is too low. A shell is the nuclei of one element that lie about as far from the defect's middle and whose principal values match within about 5% of the largest, by symmetry or by chance. Its values are their mean, and its place, neighbours and axis are those of one of them. Only the defect's own atoms, those with the most spin and the most strongly coupled are given, and none that lies nearly as close to the defect's image in the next cell. The values are for one frozen structure, whose spin can be gathered on fewer atoms than ESR finds. A real centre that hops or tunnels between like distortions shows their average, and one on another of the host's sites may differ.", "approximate_point_group": "S6", "shells": [{"nucleus": "⁵⁵Mn", "count": 1, "role": "the defect's own and the one with the most spin in HSE06", "place_Å": "0.00 0.00 0.00", "neighbours": "6 O at 1.96 Å", "spin_on_each_atom": {"HSE06": 3.137, "DD-PBE0": 3.114, "r²SCAN": 2.982, "PBEsol": 2.836}, "spin_in_its_sphere_in_HSE06": {"s": 0.02, "p": 0.033, "d": 3.084}, "isotropic_a_MHz": {"HSE06": -120, "DD-PBE0": -122, "r²SCAN": -105, "PBEsol": -115}, "core's_part_of_a_in_HSE06_MHz": -272, "axial_b_MHz": {"HSE06": 6.67, "DD-PBE0": 6.69, "r²SCAN": 5.93, "PBEsol": 6.59}, "principal_values_in_HSE06_MHz": [-127, -127, -107], "axis_of_b_in_HSE06": "0.58 0.58 0.58", "quadrupole_coupling_eQVzz/h_MHz": {"HSE06": 10.8, "DD-PBE0": 10.7, "r²SCAN": 12.1, "PBEsol": 9.21}, "η_in_HSE06": 0.0}, {"nucleus": "¹¹⁵In", "count": 6, "place_Å": "2.15 0.03 -2.51", "from_the_nearest_atom_with_the_most_spin_Å": 3.31, "neighbours": "6 O at 2.12 to 2.28 Å", "spin_on_each_atom": {"HSE06": 0.006, "DD-PBE0": 0.006, "r²SCAN": 0.006, "PBEsol": 0.008}, "spin_in_its_sphere_in_HSE06": {"s": 0.004, "p": 0.003}, "isotropic_a_MHz": {"HSE06": 31.8, "DD-PBE0": 31.9, "r²SCAN": 37.1, "PBEsol": 46.3}, "axial_b_MHz": {"HSE06": 1.51, "DD-PBE0": 1.53, "r²SCAN": 1.58, "PBEsol": 1.88}, "principal_values_in_HSE06_MHz": [34.9, 30.4, 30.3], "axis_of_b_in_HSE06": "-0.60 0.01 0.80", "quadrupole_coupling_eQVzz/h_MHz": {"HSE06": 154, "DD-PBE0": 153, "r²SCAN": 146, "PBEsol": 146}, "η_in_HSE06": 0.88}, {"nucleus": "¹¹⁵In", "count": 6, "place_Å": "-2.87 -0.03 -2.52", "from_the_nearest_atom_with_the_most_spin_Å": 3.82, "neighbours": "6 O at 2.11 to 2.22 Å", "spin_on_each_atom": {"HSE06": 0.001, "DD-PBE0": 0.001, "r²SCAN": 0.001, "PBEsol": 0.002}, "spin_in_its_sphere_in_HSE06": {"s": 0.001, "p": 0.001, "d": -0.001}, "isotropic_a_MHz": {"HSE06": 12.2, "DD-PBE0": 11.8, "r²SCAN": 11.9, "PBEsol": 11.8}, "axial_b_MHz": {"HSE06": 0.45, "DD-PBE0": 0.46, "r²SCAN": 0.49, "PBEsol": 0.54}, "principal_values_in_HSE06_MHz": [13.1, 11.9, 11.7], "axis_of_b_in_HSE06": "0.70 -0.07 0.71", "quadrupole_coupling_eQVzz/h_MHz": {"HSE06": -137, "DD-PBE0": -137, "r²SCAN": -131, "PBEsol": -132}, "η_in_HSE06": 0.48}, {"nucleus": "¹⁷O", "count": 6, "place_Å": "0.80 -1.27 -1.25", "from_the_nearest_atom_with_the_most_spin_Å": 1.96, "neighbours": "1 Mn at 1.96 Å and 3 In at 2.21 to 2.28 Å", "spin_on_each_atom": {"HSE06": -0.032, "DD-PBE0": -0.028, "r²SCAN": -0.009, "PBEsol": 0.006}, "spin_in_its_sphere_in_HSE06": {"s": -0.001, "p": -0.04}, "isotropic_a_MHz": {"HSE06": 0.2, "DD-PBE0": 0.12, "r²SCAN": -1.21, "PBEsol": -0.67}, "core's_part_of_a_in_HSE06_MHz": -2.11, "axial_b_MHz": {"HSE06": 3.62, "DD-PBE0": 3.5, "r²SCAN": 2.79, "PBEsol": 2.54}, "principal_values_in_HSE06_MHz": [7.44, -3.73, -3.13], "axis_of_b_in_HSE06": "-0.51 0.59 0.63", "quadrupole_coupling_eQVzz/h_MHz": {"HSE06": -4.06, "DD-PBE0": -4.02, "r²SCAN": -3.81, "PBEsol": -3.42}, "η_in_HSE06": 0.38}, {"nucleus": "¹⁷O", "count": 6, "place_Å": "0.96 1.42 -3.68", "from_the_nearest_atom_with_the_most_spin_Å": 4.06, "neighbours": "4 In at 2.12 to 2.24 Å", "spin_on_each_atom": {"HSE06": 0.005, "DD-PBE0": 0.005, "r²SCAN": 0.006, "PBEsol": 0.01}, "spin_in_its_sphere_in_HSE06": {"p": 0.004}, "isotropic_a_MHz": {"HSE06": -1.02, "DD-PBE0": -1.03, "r²SCAN": -1.27, "PBEsol": -1.38}, "core's_part_of_a_in_HSE06_MHz": 0.2, "axial_b_MHz": {"HSE06": -0.28, "DD-PBE0": -0.28, "r²SCAN": -0.31, "PBEsol": -0.38}, "principal_values_in_HSE06_MHz": [-1.57, -0.94, -0.56], "axis_of_b_in_HSE06": "-0.28 -0.23 0.93", "quadrupole_coupling_eQVzz/h_MHz": {"HSE06": -1.37, "DD-PBE0": -1.36, "r²SCAN": -1.25, "PBEsol": -1.37}, "η_in_HSE06": 0.64}, {"nucleus": "¹⁷O", "count": 6, "place_Å": "-0.96 -3.66 -1.35", "from_the_nearest_atom_with_the_most_spin_Å": 4.02, "neighbours": "4 In at 2.11 to 2.23 Å", "spin_on_each_atom": {"HSE06": 0.0, "DD-PBE0": 0.0, "r²SCAN": 0.0, "PBEsol": 0.001}, "isotropic_a_MHz": {"HSE06": -0.38, "DD-PBE0": -0.38, "r²SCAN": -0.43, "PBEsol": -0.52}, "core's_part_of_a_in_HSE06_MHz": -0.03, "axial_b_MHz": {"HSE06": -0.23, "DD-PBE0": -0.23, "r²SCAN": -0.23, "PBEsol": -0.25}, "principal_values_in_HSE06_MHz": [-0.83, -0.25, -0.04], "axis_of_b_in_HSE06": "0.20 0.91 0.36", "quadrupole_coupling_eQVzz/h_MHz": {"HSE06": 1.66, "DD-PBE0": 1.66, "r²SCAN": 1.61, "PBEsol": 1.58}, "η_in_HSE06": 0.56}], "agreement_between_methods": {"about": "Each is against HSE06. The overlap is 1 − Σ|s − s′|/Σ(|s| + |s′|) over all atoms, and is 1 where their spins are the same. The counts and the mean are over the shells above that have a principal value of 5 MHz or more in HSE06, and the mean is of the changes' sizes, in the principal value whose axis lies nearest to that of HSE06's largest. DD-PBE0 has nearly HSE06's share of exact exchange in this host, so their agreement is little test.", "DD-PBE0": {"overlap_of_the_atoms'_spins": 0.99, "shells_with_the_same_sign_of_a": "4 of 4", "same_strongest_shell": true, "mean_change_in_the_largest_principal_value_percent": 2}, "r²SCAN": {"overlap_of_the_atoms'_spins": 0.95, "shells_with_the_same_sign_of_a": "3 of 4", "same_strongest_shell": true, "mean_change_in_the_largest_principal_value_percent": 18}, "PBEsol": {"overlap_of_the_atoms'_spins": 0.91, "shells_with_the_same_sign_of_a": "3 of 4", "same_strongest_shell": true, "mean_change_in_the_largest_principal_value_percent": 23}}, "host_crystal": {"space_group": "Ia-3", "primitive_cell_Å": ["5.0785 5.0785 5.0785", "5.0785 -5.0785 -5.0785", "-5.0785 5.0785 -5.0785"], "supercell_matrix": [[-1, 1, 0], [-1, -1, -2], [-1, -2, -1]], "nearest_image_Å": 14.4}, "run_times": ["a rough start in PBEsol or PBEsol+U, an HSE06 relaxation, and the couplings in HSE06 and then in the three other methods, in VASP (160 atoms): 8,841 s on 32 vCPUs (AMD EPYC)."]}